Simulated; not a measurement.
{"material": "Ba₀.₅Sr₀.₅GeO₃/PbZr₀.₅Ge₀.₅O₃ on SrTiO₃(001)", "family": "junctions of perovskite oxides", "design": {"substrate": "SrTiO3", "face": "001", "first": "Ba0.5Sr0.5GeO3", "second": "PbZr0.5Ge0.5O3"}, "junction": "Ba₀.₅Sr₀.₅GeO₃/PbZr₀.₅Ge₀.₅O₃ on SrTiO₃(001)", "structure": "perovskite", "substrate": "SrTiO₃", "face": "(001)", "method": {"program": "dft", "version": "0.2.0 for most permittivities and relaxations of superlattices", "settings": "PAW at 520 eV. Each layer is relaxed in r²SCAN as a strained bulk crystal. Its band edges are those of a dielectric-dependent hybrid, which is PBE0 with its share of exact exchange set once to the inverse of the layer's electronic permittivity in r²SCAN. r²SCAN adds the shifts from a finer k-mesh and from spin–orbit coupling. The potentials at the atoms of an r²SCAN superlattice line up the two layers, whose middles are held while the interfaces relax, and the barriers are the mean of its two interfaces'."}, "check_against_measurements": {"summary": "The barrier for holes was compared with five measured junctions (Schafranek et al., 2011; Treske et al., 2015; Baniecki et al., 2017; Kim et al., 2019; Hoffmann et al., 2026), which are too few for a verdict. Two of the five are photoemission values that their authors think 0.3 and 0.4 eV too small, and two more junctions were left out since laboratories disagree. Its mean error was 0.58 eV in a value, more than the measured values' mean size of 0.34 eV, and 0.43 eV in a change between two junctions, which beats predicting no change (0.73 eV) only through one of the five. Two barriers calculated as 1.1 eV were measured as 0.16 and 0.30 eV, and one calculated as −0.54 eV as 0.15 eV. HSE06, which hadn't been chosen beforehand, did better on the same five, with 0.37 eV in a value and 0.16 eV in a change. The barrier for electrons did worse than predicting no change, with a mean error of 1.2 eV on six junctions, whose values were derived from valence offsets and gaps, or from tunnelling fits that their authors call underestimates (Kim et al., 2017 and 2019; Cho et al., 2021). Alloys and the gaps are unchecked.", "properties": {"barrier for holes": {"bar": "missed, with too few cases, an error in a change of 0.43 eV, against a bar of 0.35 and 0.73 for predicting no change, and an error in a value of 0.58 eV, against a bar of 0.17", "least_change_taken_as_resolved": "0.75 eV"}}, "failed": {"barrier for electrons": "an error in a change of 0.83 eV, against a bar of 0.13 and 0.27 for predicting no change"}}, "warnings": "An alloy is one small ordered cell, the interfaces are undoped, and the atoms don't vibrate. Whether a layer could be grown, or would relax its strain, separate or take another structure, is untested. Each bulk layer keeps a centre of inversion, so a ferroelectric is calculated unpolarised. The superlattice's free planes can polarise. In five junctions with a titanate, barring their moves in the plane changed the r²SCAN line-up by up to 0.05 eV. Relaxed in the DFT code's r²SCAN, eleven alloys' lattice constants lay from 0.1% below to 0.8% above the interpolated ones, so an alloy's strains can be out by that much. Two B cations in equal amounts are in rock-salt order, whose gap may be far from a random alloy's. The layers share an AO plane at one interface and a BO₂ plane at the other, and the barriers are the mean of the two. Those planes leave no charge even where the cations' valences differ, so any electron gas is left out.", "definitions": "The barrier for electrons is the second layer's conduction edge less the first's, and that for holes is the first's valence edge less the second's. Of the four methods, the last is the result, and the only one that the check against measurements speaks of. The substrate only sets the lattice in the plane. Strain is positive under tension, against a lattice that in an alloy is interpolated linearly between calculated ones.", "barriers_from_the_first_layer_into_the_second_eV": {"r²SCAN": {"electrons": 3.063, "holes": -0.411}, "HSE06": {"electrons": 2.978, "holes": -0.793}, "dielectric-dependent hybrid": {"electrons": 2.973, "holes": -0.837}, "that hybrid with spin–orbit coupling": {"electrons": 2.575, "holes": -0.823}}, "calculated_alignment": "staggered (type II)", "layers": [{"material": "Ba₀.₅Sr₀.₅GeO₃", "is_an_ordered_model_of_an_alloy": true, "strains_along_the_cell_vectors_in_the_plane_percent": [1.17, 1.17], "principal_strains_in_the_plane_percent": [1.17, 1.17], "strain_along_the_growth_percent": -1.13, "mean_bonds_A": {"Ge–O": 1.939}, "mean_B_O_B_angles_degrees": {"in the plane": 177.1, "across the plane": 180.0}, "electronic_permittivity_r2scan": 5.12, "share_of_exact_exchange": 0.195, "orbitals_of_the_edges_r2scan": {"valence": {"O 2p": 1.0}, "conduction": {"O 2s": 0.239, "Ge 4s": 0.751}}, "gap_eV": {"r²SCAN": 0.242, "HSE06": 1.263, "dielectric-dependent hybrid": 1.419, "that hybrid with spin–orbit coupling": 1.416}, "structure_before_relaxing_A": {"symbols": ["O", "O", "O", "O", "O", "O", "O", "O", "O", "O", "O", "O", "Ge", "Ge", "Ge", "Ge", "Ba", "Sr", "Ba", "Sr"], "cell": [[5.524, 0.0, 0.0], [0.0, 5.524, 0.0], [0.0, 0.0, 7.667203]], "positions": [[1.2429, 1.5191, -0.191695], [4.0049, 1.2429, 0.191695], [1.5191, 4.2811, -0.191695], [4.2811, 4.0049, 0.191695], [0.276178, 0.0, 1.916801], [2.485822, 2.762, 1.916801], [1.2429, 1.5191, 4.025296], [4.0049, 1.2429, 3.641906], [1.5191, 4.2811, 4.025296], [4.2811, 4.0049, 3.641906], [-0.276178, 0.0, 5.750402], [3.038178, 2.762, 5.750402], [0.0, 0.0, 0.0], [2.762, 2.762, 0.0], [0.0, 0.0, 3.833601], [2.762, 2.762, 3.833601], [2.762, 0.0, 1.916801], [0.0, 2.762, 1.916801], [2.762, 0.0, 5.750402], [0.0, 2.762, 5.750402]]}, "structure_after_relaxing_A": {"symbols": ["O", "O", "O", "O", "O", "O", "O", "O", "O", "O", "O", "O", "Ge", "Ge", "Ge", "Ge", "Ba", "Sr", "Ba", "Sr"], "cell": [[5.524, 0.0, 0.0], [0.0, 5.524, 0.0], [0.0, 0.0, 7.634013]], "positions": [[1.346247, 1.415756, 7.633756], [4.177708, 1.415704, 0.000515], [1.346292, 4.108296, 7.633498], [4.177753, 4.108244, 0.000257], [0.000434, -0.000229, 1.908503], [2.761288, 2.762151, 1.908503], [1.346247, 1.415756, 3.817263], [4.177708, 1.415704, 3.816492], [1.346292, 4.108296, 3.817521], [4.177753, 4.108244, 3.81675], [5.523566, 0.000229, 5.72551], [2.762712, 2.761849, 5.72551], [0.0, 0.0, 0.0], [2.762, 2.762, 0.0], [0.0, 0.0, 3.817006], [2.762, 2.762, 3.817006], [2.761997, 1.2e-05, 1.908503], [8e-05, 2.762043, 1.908503], [2.762003, -1.2e-05, 5.72551], [-8e-05, 2.761957, 5.72551]]}}, {"material": "PbZr₀.₅Ge₀.₅O₃", "is_an_ordered_model_of_an_alloy": true, "strains_along_the_cell_vectors_in_the_plane_percent": [-2.02, -2.02], "principal_strains_in_the_plane_percent": [-2.02, -2.02], "strain_along_the_growth_percent": 1.95, "mean_bonds_A": {"Zr–O": 2.08, "Ge–O": 1.896}, "mean_B_O_B_angles_degrees": {"in the plane": 166.9, "across the plane": 179.9}, "electronic_permittivity_r2scan": 5.95, "share_of_exact_exchange": 0.168, "orbitals_of_the_edges_r2scan": {"valence": {"O 2p": 0.743, "Pb 6s": 0.25}, "conduction": {"O 2s": 0.159, "O 2p": 0.039, "Zr 4s": 0.006, "Zr 4d": 0.017, "Pb 6p": 0.774}}, "gap_eV": {"r²SCAN": 2.894, "HSE06": 3.447, "dielectric-dependent hybrid": 3.555, "that hybrid with spin–orbit coupling": 3.168}, "structure_before_relaxing_A": {"symbols": ["O", "O", "O", "O", "O", "O", "O", "O", "O", "O", "O", "O", "Zr", "Ge", "Ge", "Zr", "Pb", "Pb", "Pb", "Pb"], "cell": [[5.524, 0.0, 0.0], [0.0, 5.524, 0.0], [0.0, 0.0, 8.072333]], "positions": [[1.2429, 1.5191, -0.201792], [4.0049, 1.2429, 0.201792], [1.5191, 4.2811, -0.201792], [4.2811, 4.0049, 0.201792], [0.276223, 0.0, 2.018083], [2.485777, 2.762, 2.018083], [1.5191, 1.2429, 4.237958], [4.2811, 1.5191, 3.834375], [1.2429, 4.0049, 4.237958], [4.0049, 4.2811, 3.834375], [-0.276223, 0.0, 6.05425], [3.038223, 2.762, 6.05425], [0.0, 0.0, 0.0], [2.762, 2.762, 0.0], [0.0, 0.0, 4.036167], [2.762, 2.762, 4.036167], [2.762, 0.0, 2.018083], [0.0, 2.762, 2.018083], [2.762, 0.0, 6.05425], [0.0, 2.762, 6.05425]]}, "structure_after_relaxing_A": {"symbols": ["O", "O", "O", "O", "O", "O", "O", "O", "O", "O", "O", "O", "Zr", "Ge", "Ge", "Zr", "Pb", "Pb", "Pb", "Pb"], "cell": [[5.524, 0.0, 0.0], [0.0, 5.524, 0.0], [0.001097, -0.000485, 8.129103]], "positions": [[1.292261, 1.606086, 8.128176], [3.917456, 1.291252, 0.00072], [1.607641, 4.232264, 8.128384], [4.232835, 3.917429, 0.000927], [0.001821, 4.1e-05, 2.116863], [2.760727, 2.761716, 1.947688], [1.471384, 1.155187, 4.065479], [4.369092, 1.470506, 4.063832], [1.156005, 4.053009, 4.065271], [4.053713, 4.368329, 4.063624], [5.523276, -0.000526, 6.01224], [2.76437, 2.761799, 6.181415], [0.0, -0.0, -0.0], [2.762, 2.762, 0.0], [0.000548, -0.000242, 4.064552], [2.762548, 2.761758, 4.064552], [2.762023, -0.000295, 2.032337], [0.000525, 2.762053, 2.032215], [2.763073, -0.00019, 6.096767], [0.000572, 2.761462, 6.096888]]}}], "superlattice": {"thicknesses_A": {"Ba₀.₅Sr₀.₅GeO₃": 21.0, "PbZr₀.₅Ge₀.₅O₃": 26.4}, "atoms_held": [1, 3, 6, 8, 11, 14, 17, 20, 23, 26, 29, 31, 34, 36, 39, 42, 45, 48, 51, 53, 56, 59, 63, 66, 70, 73, 76, 79, 82, 85, 89, 92, 95, 98, 102, 105, 108, 111, 115, 118], "structure_before_relaxing_A": {"symbols": ["O", "O", "O", "O", "O", "O", "O", "O", "O", "O", "O", "O", "O", "O", "O", "O", "O", "O", "O", "O", "O", "O", "O", "O", "O", "O", "O", "O", "O", "O", "O", "O", "O", "Ge", "Ge", "Ge", "Ge", "Ge", "Ge", "Ge", "Ge", "Ge", "Ge", "Ge", "Ba", "Ba", "Ba", "Sr", "Sr", "Sr", "Ba", "Ba", "Sr", "Sr", "Sr", "O", "O", "O", "O", "O", "O", "O", "O", "O", "O", "O", "O", "O", "O", "O", "O", "O", "O", "O", "O", "O", "O", "O", "O", "O", "O", "O", "O", "O", "O", "O", "O", "O", "O", "O", "O", "O", "O", "O", "Zr", "Zr", "Zr", "Ge", "Ge", "Ge", "Ge", "Ge", "Ge", "Ge", "Zr", "Zr", "Zr", "Pb", "Pb", "Pb", "Pb", "Pb", "Pb", "Pb", "Pb", "Pb", "Pb", "Pb", "Pb", "Pb"], "cell": [[5.524, 0.0, 0.0], [0.0, 5.524, 0.0], [0.003565, -0.001576, 47.413121]], "positions": [[1.349812, 1.41418, 47.412864], [1.346247, 1.415756, 7.633756], [1.346247, 1.415756, 15.267769], [4.177708, 1.415704, 7.634528], [4.177708, 1.415704, 15.268541], [1.349857, 4.10672, 47.412606], [1.346292, 4.108296, 7.633498], [1.346292, 4.108296, 15.267511], [4.177753, 4.108244, 7.63427], [4.177753, 4.108244, 15.268283], [0.000434, 5.523771, 1.908503], [5.524434, -0.000229, 9.542516], [5.524434, -0.000229, 17.176529], [2.761288, 2.762151, 1.908503], [2.761288, 2.762151, 9.542516], [2.761288, 2.762151, 17.176529], [1.346247, 1.415756, 3.817263], [1.346247, 1.415756, 11.451276], [1.346247, 1.415756, 19.085289], [4.177708, 1.415704, 3.816492], [4.177708, 1.415704, 11.450505], [4.177708, 1.415704, 19.084518], [1.346292, 4.108296, 3.817521], [1.346292, 4.108296, 11.451534], [1.346292, 4.108296, 19.085547], [4.177753, 4.108244, 3.81675], [4.177753, 4.108244, 11.450763], [4.177753, 4.108244, 19.084776], [5.523566, 0.000229, 5.72551], [5.523566, 0.000229, 13.359523], [2.762712, 2.761849, 5.72551], [2.762712, 2.761849, 13.359523], [2.762712, 2.761849, 20.993536], [0.0, 0.0, 0.0], [5.524, 0.0, 7.634013], [5.524, 0.0, 15.268026], [2.762, 2.762, 7.634013], [2.762, 2.762, 15.268026], [5.524, 0.0, 3.817006], [5.524, 0.0, 11.451019], [5.524, 0.0, 19.085032], [2.762, 2.762, 3.817006], [2.762, 2.762, 11.451019], [2.762, 2.762, 19.085032], [2.761997, 1.2e-05, 1.908503], [2.761997, 1.2e-05, 9.542516], [2.761997, 1.2e-05, 17.176529], [5.52408, 2.762043, 1.908503], [5.52408, 2.762043, 9.542516], [5.52408, 2.762043, 17.176529], [2.762003, -1.2e-05, 5.72551], [2.762003, -1.2e-05, 13.359523], [5.52392, 2.761957, 5.72551], [5.52392, 2.761957, 13.359523], [5.52392, 2.761957, 20.993536], [1.291438, 1.60645, 23.024884], [1.292535, 1.605965, 31.153987], [1.293632, 1.60548, 39.28309], [3.91773, 1.291131, 23.026531], [3.918827, 1.290646, 31.155634], [3.919924, 1.290161, 39.284737], [3.917456, 1.291252, 0.00072], [1.606818, 4.232628, 23.025092], [1.607915, 4.232143, 31.154195], [1.609012, 4.231658, 39.283298], [4.233109, 3.917308, 23.026738], [4.234206, 3.916823, 31.155841], [4.235303, 3.916338, 39.284944], [4.232835, 3.917429, 0.000927], [0.002095, -8e-05, 25.142674], [0.003192, -0.000565, 33.271777], [0.004289, -0.00105, 41.40088], [2.761001, 2.761595, 24.973499], [2.762098, 2.76111, 33.102602], [2.763195, 2.760625, 41.231705], [1.471658, 1.155066, 27.09129], [1.472755, 1.154581, 35.220393], [1.473852, 1.154096, 43.349496], [4.369366, 1.470385, 27.089643], [4.370463, 1.4699, 35.218746], [4.37156, 1.469415, 43.347849], [1.156279, 4.052888, 27.091082], [1.157376, 4.052403, 35.220185], [1.158473, 4.051918, 43.349288], [4.053987, 4.368208, 27.089435], [4.055084, 4.367723, 35.218538], [4.056181, 4.367238, 43.347641], [5.522453, -0.000162, 20.908948], [5.52355, -0.000647, 29.038051], [5.524647, -0.001132, 37.167154], [5.525744, 5.522383, 45.296257], [2.764644, 2.761678, 29.207226], [2.765741, 2.761193, 37.336329], [2.766838, 2.760708, 45.465432], [5.524274, -0.000121, 23.025811], [5.525371, -0.000606, 31.154914], [5.526468, -0.001091, 39.284017], [2.762274, 2.761879, 23.025811], [2.763371, 2.761394, 31.154914], [2.764468, 2.760909, 39.284017], [2.762, 2.762, -0.0], [5.524822, -0.000363, 27.090363], [5.525919, -0.000848, 35.219466], [5.527016, -0.001333, 43.348569], [2.762822, 2.761637, 27.090363], [2.763919, 2.761152, 35.219466], [2.765016, 2.760667, 43.348569], [2.762297, -0.000416, 25.058148], [2.763394, -0.000901, 33.187251], [2.764491, 5.522614, 41.316354], [5.524799, 2.761932, 25.058026], [5.525896, 2.761447, 33.187129], [5.526993, 2.760962, 41.316232], [2.76225, 0.000174, 20.993475], [2.763347, -0.000311, 29.122578], [2.764444, -0.000796, 37.251681], [2.765541, -0.001281, 45.380784], [5.524846, 2.761341, 29.122699], [5.525943, 2.760856, 37.251802], [5.52704, 2.760371, 45.380905]]}, "structure_after_relaxing_A": {"symbols": ["O", "O", "O", "O", "O", "O", "O", "O", "O", "O", "O", "O", "O", "O", "O", "O", "O", "O", "O", "O", "O", "O", "O", "O", "O", "O", "O", "O", "O", "O", "O", "O", "O", "Ge", "Ge", "Ge", "Ge", "Ge", "Ge", "Ge", "Ge", "Ge", "Ge", "Ge", "Ba", "Ba", "Ba", "Sr", "Sr", "Sr", "Ba", "Ba", "Sr", "Sr", "Sr", "O", "O", "O", "O", "O", "O", "O", "O", "O", "O", "O", "O", "O", "O", "O", "O", "O", "O", "O", "O", "O", "O", "O", "O", "O", "O", "O", "O", "O", "O", "O", "O", "O", "O", "O", "O", "O", "O", "O", "Zr", "Zr", "Zr", "Ge", "Ge", "Ge", "Ge", "Ge", "Ge", "Ge", "Zr", "Zr", "Zr", "Pb", "Pb", "Pb", "Pb", "Pb", "Pb", "Pb", "Pb", "Pb", "Pb", "Pb", "Pb", "Pb"], "cell": [[5.524, 0.0, 0.0], [0.0, 5.524, 0.0], [0.003565, -0.001576, 47.413121]], "positions": [[1.351102, 1.410616, 47.365557], [1.346247, 1.415756, 7.633756], [1.343754, 1.415613, 15.271757], [4.177708, 1.415704, 7.634528], [4.179098, 1.414212, 15.272355], [1.364238, 4.120864, 47.364408], [1.346292, 4.108296, 7.633498], [1.34515, 4.109716, 15.271725], [4.177753, 4.108244, 7.63427], [4.180506, 4.108332, 15.272114], [0.002015, 5.525211, 1.872698], [5.524434, -0.000229, 9.542516], [5.524454, -0.000113, 17.180557], [2.756153, 2.759777, 1.877315], [2.761288, 2.762151, 9.542516], [2.761838, 2.761975, 17.180061], [1.346464, 1.41584, 3.794346], [1.346247, 1.415756, 11.451276], [1.367554, 1.397208, 19.106018], [4.175945, 1.417124, 3.791423], [4.177708, 1.415704, 11.450505], [4.172979, 1.412751, 19.103597], [1.34523, 4.106465, 3.793264], [1.346292, 4.108296, 11.451534], [1.351781, 4.111166, 19.104088], [4.174867, 4.107713, 3.790393], [4.177753, 4.108244, 11.450763], [4.157196, 4.126652, 19.10557], [5.522619, -0.000276, 5.711515], [5.523566, 0.000229, 13.359523], [2.762662, 2.762093, 5.714591], [2.762712, 2.761849, 13.359523], [2.762909, 2.76206, 20.984425], [0.01373, 0.005905, -0.069307], [5.524, 0.0, 7.634013], [5.524097, -2.5e-05, 15.266597], [2.762, 2.762, 7.634013], [2.762137, 2.761949, 15.276118], [5.524615, 0.000397, 3.79034], [5.524, -0.0, 11.451019], [5.524266, -6.1e-05, 19.078727], [2.760901, 2.761549, 3.798671], [2.762, 2.762, 11.451019], [2.762351, 2.761948, 19.115646], [2.76265, -0.000633, 1.872474], [2.761997, 1.2e-05, 9.542516], [2.76221, -4.9e-05, 17.186061], [5.521399, 2.763286, 1.893938], [5.52408, 2.762043, 9.542516], [5.524255, 2.76196, 17.170857], [2.761929, -0.000209, 5.71382], [2.762003, -1.2e-05, 13.359523], [5.523492, 2.762042, 5.717538], [5.52392, 2.761957, 13.359523], [5.52427, 2.761841, 20.960744], [1.333851, 1.570277, 22.989283], [1.292535, 1.605965, 31.153987], [1.281099, 1.619872, 39.301116], [3.976921, 1.355556, 22.997838], [3.918827, 1.290646, 31.155634], [3.907151, 1.279143, 39.301588], [4.148437, 1.389705, -0.048478], [1.548425, 4.168787, 22.997405], [1.607915, 4.232143, 31.154195], [1.622037, 4.243559, 39.299587], [4.191333, 3.954022, 22.989967], [4.234206, 3.916823, 31.155841], [4.247684, 3.902779, 39.303724], [4.165372, 4.109206, -0.040343], [0.001825, 0.000222, 25.136516], [0.003192, -0.000565, 33.271777], [0.007645, -0.001371, 41.413428], [2.762101, 2.761982, 24.963962], [2.762098, 2.76111, 33.102602], [2.763912, 2.759971, 41.264018], [1.486975, 1.139533, 27.076969], [1.472755, 1.154581, 35.220393], [1.399224, 1.21923, 43.391558], [4.382292, 1.482994, 27.078832], [4.370463, 1.4699, 35.218746], [4.295233, 1.382141, 43.385956], [1.143799, 4.040862, 27.079436], [1.157376, 4.052403, 35.220185], [1.230052, 4.132058, 43.385614], [4.039013, 4.384329, 27.075635], [4.055084, 4.367723, 35.218538], [4.131384, 4.302735, 43.387654], [5.524221, -4.8e-05, 20.929907], [5.524089, -0.000363, 29.031257], [5.524647, -0.001132, 37.167154], [5.480664, 5.50432, 45.476716], [2.764429, 2.761553, 29.20072], [2.765741, 2.761193, 37.336329], [2.767562, 2.76037, 45.514368], [5.524566, 0.000149, 23.030345], [5.525371, -0.000606, 31.154914], [5.526724, -0.000837, 39.294317], [2.762592, 2.762113, 23.01357], [2.763371, 2.761394, 31.154914], [2.764414, 2.761237, 39.301986], [2.762559, 2.763853, -0.033244], [5.525015, -0.000129, 27.083769], [5.525919, -0.000848, 35.219466], [5.53231, -0.000471, 43.350248], [2.763086, 2.761932, 27.079956], [2.763919, 2.761152, 35.219466], [2.761779, 2.760395, 43.385944], [2.762488, 4.1e-05, 25.041581], [2.763394, -0.000901, 33.187251], [2.763479, 5.524535, 41.365056], [5.52516, 2.76208, 25.021389], [5.525896, 2.761447, 33.187129], [5.523412, 2.761757, 41.362454], [2.762305, -0.00014, 20.935919], [2.763455, -7.8e-05, 29.117844], [2.764444, -0.000796, 37.251681], [2.844931, 0.007341, 45.464896], [5.524955, 2.761491, 29.118115], [5.525943, 2.760856, 37.251802], [5.541949, 2.785685, 45.537442]]}}, "run_times": ["r²SCAN relaxation of a strained layer in the DFT code, 4 runs (20 atoms): 21 to 59 s each on 16 vCPUs (AMD EPYC, Intel Xeon).", "r²SCAN bands and permittivity of a strained layer in the DFT code, 2 runs (20 atoms): 88 to 134 s each on 16 vCPUs (AMD EPYC).", "r²SCAN, HSE06, dielectric-dependent hybrid and spin–orbit levels of a strained layer in the DFT code, 2 runs (20 atoms): 195 to 270 s each on 16 vCPUs (Intel Xeon).", "r²SCAN relaxation of the superlattice (120 atoms): 191 s on 16 vCPUs (AMD EPYC)."]}